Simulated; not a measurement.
{"formula": "CoGeTe", "space_group": "Pbca", "property": "point defect", "of": {"defect": "interstitial H"}, "method": {"name": "DD-RSH-CAM supercell at one k-point, with the atoms held where r²SCAN left them after a search in PBEsol, and corrected for its size", "program": "VASP 6.6.1, with our DFT code for the band gap and the permittivities, and pydefect 0.10.1 for the correction", "known_error": "Hydrogen's levels were 0.13 eV from measured ones on average in eight semiconductors."}, "notes": ["Only its likeliest places were calculated, so a lower one may have been missed."], "caution": "Some of these results are doubtful; see the notes after them.", "values": {"stable_charges": null, "transition_levels": null}, "structure": {"cell": {"a": 6.168, "b": 6.208, "c": 11.128}, "sites": [["Co", "8c", 0, 0.1105, 0.1108], ["Ge", "8c", 0.1631, 0.2256, 0.9315], ["Te", "8c", 0.1184, 0.0093, 0.6755]], "relaxed_in": "r²SCAN", "starting_structure": "a calculated one from the Materials Project"}, "ground_state": {"method": "r²SCAN", "program": "our DFT code", "energy_above_hull_meV_per_atom": 18, "magnetic_order": "none"}, "notes_on_the_results": {"notes": ["Those differ slightly, which adds to the error of any difference between the runs, and can by itself fail a check.", "Charges from +1 to −1 were calculated, in a supercell of 96 atoms whose images lie 12.4 Å apart. There, at one mean-value k-point, away from Γ, VASP relaxed eleven defect structures with PBEsol, and then, with r²SCAN, the best at each charge that the defect held. A relaxation stops, often at its first step in the second functional, once it is predicted to gain under 4 meV more in the first or 8 meV in the second, and that gain is counted. One that runs out of steps may have up to 50 meV left. The size correction (after Kumagai and Oba) uses a static permittivity of 31 to 33 by axis, from our DFT code's perturbation theory with r²SCAN. That functional gives this crystal a direct gap of only 0.34 eV, so the permittivity is a rough one, from a coarse k-mesh that avoids the points of high symmetry.", "VASP then ran DD-RSH-CAM on two of the defect's structures and on the perfect cell, with the atoms held. Those are the states that were stable in r²SCAN or might become so, and the hybrid hasn't tested any other charge. The valence-band top is the perfect cell's highest level, moved by r²SCAN's step from its k-point to the true top, and the gap of 0.8 eV is DD-RSH-CAM's by our DFT code. These values leave out spin–orbit coupling, which hardly changes the ground state's gap. DD-RSH-CAM's share of exact exchange falls from 100% at short range to 4% at long range, which is the inverse of the crystal's electronic permittivity, and is half way between at 0.4 Å. Where a band edge is made of d levels whose shell isn't full, DD-RSH-CAM's gap can be far too wide: by 1 to 3 eV in the monoxides from MnO to NiO (Liu et al., 2020, J. Phys.: Condens. Matter 32, 015502). In our tests it is 0.7 eV too wide in TiO₂, whose shell is empty, and in LiCoO₂, whose cobalt has no moment, it is 6.5 eV where HSE06 gives 4.2.", "Its levels in DD-RSH-CAM aren't settled, since not every run finished soundly.", "Counting from the valence-band top, the study from r²SCAN's energies, in HSE06's gap of 0.8 eV, has (+1/0) shallow, about 0.01 eV from the conduction-band bottom by a hydrogen-like model.", "These further numbers aren't settled. DD-RSH-CAM has only a state at a charge of +1, and so no level.", "The remaining notes are on the crystal's structure and ground state.", "The ground state's band edges weren't searched for again with spin–orbit coupling, so its gap with that may be too wide.", "In r²SCAN, a gap as narrow as this crystal's is often half the real one, or less."]}, "run_times": {"this_property": ["Our DFT code, r²SCAN DFPT permittivity and Born charges with their ground state (24 atoms, 90 k-points, 324-point k-mesh for the density and further k-points of its own for the field's response): 3.8 min on 16 vCPUs (AMD EPYC).", "Our DFT code, RPA@r²SCAN dielectric matrix at one q-point with its ground state (24 atoms, 2 k-points, 1,778 empty bands, 150 eV screening cutoff): 97 s on 16 vCPUs (AMD EPYC).", "Our DFT code, DD-RSH-CAM single point, 2 runs (24 atoms, 54 k-points): 5.6 to 6.1 min each on 32 vCPUs (AMD EPYC).", "Our DFT code, DD-RSH-CAM's screened stand-in single point with band energies, 2 runs (24 atoms, 54 k-points): 7.7 min (bands at 4 k-points) and 11 min (bands at 5 k-points) on 32 vCPUs.", "Our DFT code, r²SCAN single point (24 atoms, 24 k-points): 14 s on 4 vCPUs (AMD EPYC).", "Our DFT code, HSE06 single point with band energies, 3 runs (24 atoms, 54 k-points): from 6.4 min (bands at 4 k-points) to 9.2 min (bands at 10 k-points) on 32 vCPUs (AMD EPYC), summing to 24 min.", "Our DFT code, HSE06 single point (24 atoms, 54 k-points): 3.9 min on 32 vCPUs (AMD EPYC).", "Our DFT code, r²SCAN single point with band energies (24 atoms, 75 k-points, bands at 4 k-points): 10 s on 16 vCPUs (AMD EPYC).", "Our DFT code, r²SCAN DFPT permittivity and Born charges with their ground state (24 atoms, 18 k-points): 14 min on 16 vCPUs (AMD EPYC).", "Our DFT code, r²SCAN DFPT Γ-point phonons with their ground state (24 atoms, 18 k-points): 1.7 h on 16 vCPUs (AMD EPYC).", "pydefect, finite-size charge corrections, 12 runs: 2 to 3 s each on 4 vCPUs, summing to 32 s.", "Its runs, timed or not, include those on the perfect crystal, and the semilocal search for the defect's structures."]}}